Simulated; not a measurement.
{"formula": "MgHgSe2", "space_group": "Cm", "property": "electric field gradients and quadrupole couplings", "method": {"name": "r²SCAN+rVV10", "program": "dft", "known_error": "These runs use's own PAW data, which differ from the ground state's."}, "notes": ["The gradients are for atoms at rest. Vzz is the tensor's principal value of largest size. A coupling is the size of eQVzz/h, for the isotope's tabulated quadrupole moment Q (Stone, IAEA, INDC(NDS)-0833, 2021). A site's number counts its element's sites in the structure's order.", "Spin–orbit coupling is left out, which can move the gradients at and beside Hg. In our tests it moved some heavy elements' by next to nothing, and Bi's in Bi₂Se₃ by over half.", "The remaining notes are on the crystal's structure and ground state.", "Without spin–orbit coupling, a narrow gap in r²SCAN+rVV10 of a compound of Sb, Te, Hg or Tl can be too wide as well as too narrow."], "caution": "Some of these results are doubtful; see the notes after them.", "values": {"sites": {"Mg1": {"Vzz_1e21_V_per_m2": 0.26, "asymmetry": 0.71, "isotope": "25Mg", "quadrupole_coupling_size_MHz": 1.26, "highest_NQR_line_MHz": 0.351}, "Mg2": {"Vzz_1e21_V_per_m2": 0.29, "asymmetry": 0.01, "isotope": "25Mg", "quadrupole_coupling_size_MHz": 1.38, "highest_NQR_line_MHz": 0.415}, "Hg1": {"Vzz_1e21_V_per_m2": -2.36, "asymmetry": 0.11, "Vzz_axis": "at 51° to its shortest bond (to Se)", "isotope": "201Hg", "quadrupole_coupling_size_MHz": 22.1, "highest_NQR_line_MHz": 11.1}, "Hg2": {"Vzz_1e21_V_per_m2": -1.45, "asymmetry": 0.17, "Vzz_axis": "towards a neighbouring Se", "isotope": "201Hg", "quadrupole_coupling_size_MHz": 13.5, "highest_NQR_line_MHz": 6.8}, "Se1": {"Vzz_1e21_V_per_m2": -12.8, "asymmetry": 0.86}, "Se2": {"Vzz_1e21_V_per_m2": -12.3, "asymmetry": 0.1}, "Se3": {"Vzz_1e21_V_per_m2": -12.2, "asymmetry": 0.96}, "Se4": {"Vzz_1e21_V_per_m2": 13.0, "asymmetry": 0.09}}}, "structure": {"cell": {"a": 14.17, "b": 4.289, "c": 7.339, "beta": 100.29}, "sites": [["Mg", "2a", 0, 0, 0], ["Mg", "2a", 0.2525, 0, 0.7483], ["Hg", "2a", 0.5027, 0, 0.5032], ["Hg", "2a", 0.75, 0, 0.2372], ["Se", "2a", 0.0693, 0, 0.7], ["Se", "2a", 0.3118, 0, 0.4379], ["Se", "2a", 0.5585, 0, 0.1754], ["Se", "2a", 0.8164, 0, 0.9197]], "relaxed_in": "r²SCAN+rVV10", "starting_structure": "a calculated one from the Alexandria database"}, "ground_state": {"method": "r²SCAN+rVV10", "program": "dft", "energy_above_hull_meV_per_atom": 35, "magnetic_order": "none"}, "notes_on_the_results": {"notes": ["We haven't compared a gradient at Hg1 and Hg2 with measurement, so the known error doesn't cover it.", "Where the asymmetry is near 1, Vzz's sign and axis say little."]}, "run_times": {"this_property": ["r²SCAN+rVV10 single point with electric field gradients (8 atoms, 200 k-points): 43 s on 4 vCPUs (Intel Xeon)."]}}